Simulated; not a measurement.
{"formula": "CaGa2O4", "space_group": "Pbcm", "property": "relaxed structure and formation energy", "method": {"name": "r²SCAN", "program": "dft", "known_error": "On oxides and halides in our tests, it missed measured formation enthalpies by 0.07 eV per atom and volumes by 1% on average. Its competing phases and elements may have used any of our builds. Put on one zero, their energies agreed within 0.13 meV per atom in nine of ten, but about one magnetic run in fifty ended in another state."}, "notes": ["A learned potential took the relaxation's first steps, and DFT finished it. No distortion of lower symmetry was looked for, except any that an order of spins or orbitals brings, so the crystal may be unstable against one.", "The hull is built from a list of measured and predicted phases of these elements, in the same method. Most of those were relaxed by a learned potential and then loosely by DFT, which in a few left the potential's cell as it was.", "A label such as O1 counts that element's sites, in the structure's order.", "The formation energy is relative to fcc Ca, α-Ga and O₂ molecules.", "The gap in r²SCAN is typically 20 to 30% too narrow, by our tests."], "values": {"formation_energy_eV_per_atom": -2.382, "energy_above_hull_meV_per_atom": 77, "cohesive_energy_eV_per_atom": 5.11, "band_gap_eV": 3.22, "gap_is_direct": true, "least_direct_gap_eV": 3.22, "density_g_per_cm3": 4.91, "volume_Å3_per_atom": 11.76, "magnetic_order": "none", "dimensions_of_bonding": 3, "is_polar": false, "nearest_neighbours_Å": {"Ga–O": 1.86, "Ca–O": 2.33}, "neighbours": {"Ca": "8 O at 2.33 to 2.57 Å", "Ga": "4 O (1 at 1.86, 1 at 1.87 and 2 at 1.88 Å) [GaO₄, with angles of 87 to 142°]", "O1": "2 Ga at 1.87 Å (115° apart) and 2 Ca at 2.55 Å", "O2": "2 Ga at 1.86 Å (124° apart) and 2 Ca at 2.44 and 2.57 Å", "O3": "2 Ga at 1.88 Å (93° apart) and 2 Ca at 2.33 and 2.51 Å"}, "shortest_distances_of_other_pairs_Å": {"Ga–Ga": 2.73, "Ca–Ga": 3.21, "Ca–Ca": 3.4}, "lowest_mixture_of_other_formulas": [{"formula": "Ca3Ga4O9", "space_group": "Cmm2", "share_of_atoms": 0.571, "formation_energy_eV_per_atom": -2.57, "structure_is_from": "the Materials Project"}, {"formula": "CaGa4O7", "space_group": "C2/c", "share_of_atoms": 0.429, "formation_energy_eV_per_atom": -2.306, "structure_is_from": "the Materials Project"}], "energy_above_that_mixture_meV_per_atom": 74}, "measured": ["Measured on CaGa2O4 (P21/c): volume 13.29 Å³/atom (diffraction)."], "structure": {"cell": {"a": 3.399, "b": 10.485, "c": 9.242}, "sites": [["Ca", "4d", 0.1665, 0.1495, 0.25], ["Ga", "8e", 0.48, 0.6135, 0.5722], ["O", "4c", 0.2242, 0.25, 0], ["O", "4d", 0.3057, 0.8253, 0.25], ["O", "8e", 0.2948, 0.5476, 0.1039]], "relaxed_in": "r²SCAN", "before_relaxation": {"source": "a calculated one from the Alexandria database", "space_group": "Pbcm", "cell": {"a": 3.492, "b": 10.65, "c": 9.313}, "sites": [["Ca", "4d", 0.1532, 0.15, 0.25], ["Ga", "8e", 0.4915, 0.6134, 0.5723], ["O", "4c", 0.2202, 0.25, 0], ["O", "4d", 0.3172, 0.8242, 0.25], ["O", "8e", 0.3005, 0.549, 0.1041]]}}, "notes_on_the_results": {"notes": ["Through its 8 O, Ca shares faces with 2 Ca, edges with 4 Ga, and corners with 2 Ca and 8 Ga. Through its 4 O, Ga shares edges with 2 Ca and 1 Ga, and corners with 4 Ca and 2 Ga (Ga–O–Ga 115 to 124°).", "The crystal lies 77 meV per atom above another structure of this formula, a measured one (COD 2002270) in space group Pna2_1. That structure has a formation energy of −2.459 eV per atom and 13.0 Å³ per atom, and is listed with 56 atoms in its primitive cell. On its own mesh of k-points, that structure's gap is 3.8 eV in r²SCAN.", "No moments survive from a start with parallel spins.", "The band gap is direct, at Γ."]}, "run_times": {"relaxation_and_ground_state": ["The learned potential PET-MAD, first guess at the structure, which DFT may not use (28 atoms): 17 s on 4 vCPUs (AMD EPYC).", "r²SCAN single point (28 atoms, 32 k-points, spin-polarised): 27 s on 4 vCPUs (AMD EPYC).", "r²SCAN single point (28 atoms, 126 k-points): 11 s on 16 vCPUs (AMD EPYC).", "r²SCAN relaxation (28 atoms, 32 k-points, 5 steps): 8 s on 16 vCPUs (AMD EPYC).", "r²SCAN single point with band energies (28 atoms, 32 k-points, bands at 70 k-points): 19 s on 16 vCPUs (AMD EPYC).", "r²SCAN single point with band energies (28 atoms, 32 k-points, bands at 4 k-points): 19 s on 4 vCPUs (AMD EPYC).", "Together these used 14 vCPU-minutes."]}}